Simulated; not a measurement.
{"formula": "PbSe2", "space_group": "I4/mcm", "property": "optical response and colour of a metal", "method": {"name": "r²SCAN+rVV10", "program": "dft", "known_error": "In our tests on 21 metals, its reflectance near 633 nm missed the measured one by 4 percentage points in the median, but by 19 to 28 in copper, TiN and AuAl₂, and in an earlier test by 38 in VN."}, "notes": ["The spectrum is that of independent particles, without local fields or spin–orbit coupling. The free electrons' damping isn't calculated, but taken as 0.1 eV. The transitions between bands are smeared by 0.1 eV, and their lifetimes, which would smooth peaks and dips, are left out.", "A reflectance is a flat surface's at normal incidence, and the colour is that of its mirror reflection in daylight. They and ε are means over polarisations. The film is free-standing and has that mean ε, and the sunlight is AM1.5G. The sphere is far smaller than the wavelength, and a value for a range is a mean over photon energy."], "caution": "Some of these results are doubtful; see the notes after them.", "structure": {"cell": {"a": 6.445, "c": 7.728}, "sites": [["Pb", "4a", 0, 0, 0.25], ["Se", "8h", 0.1303, 0.6303, 0]], "relaxed_in": "r²SCAN+rVV10", "starting_structure": "a calculated one from the Materials Project"}, "values": {"unscreened_plasma_energy_of_free_electrons_eV": null, "polarisation_of_plasmon_and_onset": "none, as they are those of the mean ε", "lowest_plasmon_eV": null, "interband_onset_eV": 0.45, "reflectance_percent": {"450 nm": 41, "550 nm": 39, "633 nm": 38, "650 nm": 38}, "permittivity_at_633_nm": {"ε1": 14, "ε2": 8.0}, "interband_ε2": {"0.5 eV": 1.7, "0.75 eV": 3.6, "1 eV": 5.2, "1.25 eV": 6.5, "1.5 eV": 6.3, "2 eV": 7.8, "3 eV": 14, "5 eV": 10}, "colour_CIELAB": {"L*": 69, "a*": -1, "b*": -2, "C*": 2}, "sunlight_absorbed_by_an_opaque_piece_percent": 61, "daylight_through_a_10_nm_film_percent": 36, "width_of_hyperbolic_range_eV": 0.0, "absorption_of_a_small_sphere_in_water_um2_per_um3": {"400 to 700 nm": 6.1, "700 to 1350 nm": 2.3}, "mean_interband_ε2_from_800_to_2500_nm": 5.0}, "ground_state": {"method": "r²SCAN+rVV10", "program": "dft", "energy_above_hull_meV_per_atom": 31, "magnetic_order": "none"}, "notes_on_the_results": {"notes": ["In this method it is a semimetal, whose few free carriers depend on how the Fermi level is smeared. Their plasma energy comes out about 0.3 eV, which is too rough to count as a value, and the plasmon gets none either.", "Up to 8 eV, the mean ε₂ of the transitions between bands has a local peak of 25 at 3.6 eV. It first reaches 1 at 0.45 eV.", "At 633 nm, depending on the polarisation, it reflects 40% across c and 34% along c, a contrast of 6 points.", "The absorption of a small sphere of it in water has no strong, clear peak between 0.5 and 5 eV, but rises to 50 μm² per μm³ by 5 eV. The sphere's plasmon needs ε₁ near −3.5 and a small ε₂.", "From 6.94 eV to 7.52 eV, ε₁ is negative for one polarisation and positive for another, and that is the widest of several such stretches. But to count as hyperbolic it has to be larger in size than ε₂ in both, and no such range is 0.05 eV wide. Within that stretch it comes nearest at 7.04 eV, where ε is −2.3 + 3.8i across c and 0.48 + 3.6i along c.", "The remaining notes are on the crystal's structure and ground state.", "The ground state's bands, in r²SCAN+rVV10, touch or overlap only slightly, and that functional can close a real gap."]}, "run_times": {"this_property": ["r²SCAN+rVV10 single point with independent-particle optics (6 atoms, 192 k-points, 45 empty bands): 3.7 min on 4 vCPUs (AMD EPYC)."]}}